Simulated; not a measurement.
{"step": "Al(CH3CH(CH2)CH3)(acac)* → Al(acac)* + CH3CH(CH2)CH3*", "abbreviations": {"CH3CH(CH2)CH3": "isobutyl, C4H9", "acac": "acetylacetonate, C5H7O2"}, "face": "Al₃Sc(111)", "about": "Part of a network of reactions for the thermal atomic layer deposition of Al3Sc on itself. The slab was cut from the crystal at rev-vdW-DF2's lattice (a = 4.094 Å), and is 7.3 Å thick, with its lowest 50% of atoms held and Al and Sc outermost. In rev-vdW-DF2 it had the lowest surface energy of 9 endings of 5 low-index faces that aren't polar, each in its smallest cell, at chemical potentials midway between those of the film's equilibria with its two neighbouring solids. In rev-vdW-DF2's tests of this slab with Cl, CO and an adatom, a finer k-mesh than the energies' moved an energy of adsorption by up to 0.03 eV (2.3%), a wider cell (where the site was the same) by 0.04 eV (2.8%), and more held layers by 0.11 eV (7.6%), where the percentages are of those energies' mean size.", "method": "Plane-wave PAW DFT in our DFT code. rev-vdW-DF2 made the structures and vibrations, from starts that learned potentials proposed, and r²SCAN+rVV10, optB88-vdW and RPBE are single points on those structures. optB88-vdW is close kin to rev-vdW-DF2, so their agreement shows little, and RPBE has no dispersion, so it binds large fragments too weakly. A star marks what is adsorbed. Each fragment is alone in its cell on a clean face, where a film that grows is crowded and rough. Energies are electronic, with no zero-point energy unless they say so. The slab is Al84Sc28, with its lowest 56 atoms held, in a cell of 2.03 nm² by 27.5 Å, with a dipole correction. Its k-mesh is 2×2 shifted for structures and 2×2 shifted for energies, which are extrapolated from a Gaussian smearing of 0.2 eV. Each energy had a search for lower electronic states. rev-vdW-DF2's also tested for a magnet, and the other methods have spin only where it found one. Wavenumbers are with the slab held still, so by the reduced mass the stretch of a bond to one of its atoms is too low, by up to about half where that atom is much the lighter. Reactants and products are each at their lowest found, and apart, from runs that aren't among those timed here. Atoms count as bonded within 1.22 times the sum of their covalent radii plus 0.1 Å, and hollows of different stacking aren't told apart.", "search": "The learned potential PET-MAD began 18 scans and 40 guesses with the bonds half made, and refined the lowest, which it also tried at 24 other places. Another learned potential climbed from 32 copies of the lowest tops. DFT tried 2 of the lowest paths, and a lower one may exist. Moves between sites and conformers are taken to be faster than the step. One calculator jumped between all these structures, which is the likely cause of any warning on its trajectory's energy.", "known_errors": ["Against 15 barriers of small molecules on Ru, Rh, Ir and NiAl, derived from measurements (three are those of functionals that match molecular beams, one of them RPBE), the mean absolute error was 0.41 eV (46% of the mean size) in rev-vdW-DF2, 0.50 (55%) in r²SCAN+rVV10, 0.35 (39%) in optB88-vdW and 0.16 (18%) in RPBE. On average rev-vdW-DF2 put the 7 from the gas 0.56 eV (77%) too low, the 5 splittings on the surface 0.29 eV (31%) too low and the 3 recombinations 0.28 eV (22%) too high. In rev-vdW-DF2, 29 differences between them of over 0.2 eV (0.87 on average) were 58% off, and 86% had the right sign. So rev-vdW-DF2 missed our pass mark (0.2 eV and 25%, with differences under 50% off and 85% right in sign). RPBE met it. Trends between faces are barely tested. No measured case had a halogen, a precursor or a large ligand, or was on Mo or a silicide.", "In all 26 whole reactions that were checked against tabulated enthalpies (of metal halides, carbonyls and RuO₄), all four methods put the way from the gaseous precursor to the film too far uphill, by a mean 1.6 to 1.9 eV a molecule (47% to 57% of the mean size). Their spread doesn't show this error, and how it's shared among the steps is unknown.", "A random 162 steps were searched again on PET-MAD alone, about three times as hard and from another seed. In rev-vdW-DF2 its top was over 0.1 eV lower (about 14% of a typical barrier) in 24, and that much higher in 11. Only 10 of the lower ones were converged saddles that lead to the products, and those were at most 0.5 eV lower.", "As a test of the program alone, VASP made r²SCAN+rVV10 single points on the same structures for 1099 steps of smaller fragments without spin. Its barriers differed from our DFT code's by a mean 0.004 eV (0.6% of their mean size), and by at most 0.03."], "outcome": "The top is a saddle that was converged on DFT's forces, with a negative curvature along its mode. DFT relaxations from its two sides gave the structures before and after it. Those could stop at 0.05 eV/Å, so either may be a shelf and no true minimum.", "top_above_the_reactants_eV": {"rev-vdW-DF2": 1.12, "r²SCAN+rVV10": 1.15, "optB88-vdW": 1.19, "RPBE": 0.63, "range": "0.56 eV, 55% of their mean size (0.07 eV without RPBE)"}, "reaction_energy_eV": {"rev-vdW-DF2": 0.51, "r²SCAN+rVV10": 0.51, "optB88-vdW": 0.62, "RPBE": -0.11, "range": "0.73 eV, 167% of their mean size (0.11 eV without RPBE)", "signs": "differ, but only by RPBE's"}, "rates": {"about": "By transition-state theory, at kT/h over the highest in free energy of the top and the two sides, with no tunnelling, diffusion or count of equivalent paths. Where two fragments meet, a constant is per site, and is to be multiplied by both coverages. The adsorbate's atoms vibrate harmonically on a rigid slab, with imaginary modes and those under 50 cm⁻¹ raised to that, which understates the entropy of what is loosely bound.", "°C": [200, 300, 400], "forward": {"rev-vdW-DF2_zero_point_change_to_the_top_eV": -0.01, "rev-vdW-DF2_prefactor_over_the_top_at_300_°C_per_s": "2.8e+13", "log10_rate_constant_per_s": {"rev-vdW-DF2": [1.6, 3.7, 5.2], "r²SCAN+rVV10": [1.3, 3.5, 5.0], "optB88-vdW": [0.9, 3.1, 4.7], "RPBE": [6.8, 8.0, 8.8], "range": [5.9, 4.9, 4.1], "range_without_RPBE": [0.7, 0.6, 0.5]}}, "backward": {"rev-vdW-DF2_zero_point_change_to_the_top_eV": -0.02, "rev-vdW-DF2_prefactor_over_the_top_at_300_°C_per_s": "2.2e+12", "log10_rate_constant_per_s": {"rev-vdW-DF2": [6.0, 7.1, 7.9], "r²SCAN+rVV10": [5.7, 6.9, 7.7], "optB88-vdW": [6.5, 7.5, 8.2], "RPBE": [4.6, 5.9, 6.9], "range": [1.9, 1.6, 1.3], "range_without_RPBE": [0.8, 0.6, 0.5]}}}, "in_rev-vdW-DF2": {"apart": {"Al(CH3CH(CH2)CH3)(acac)*": "Al to 2 Al and 1 Sc; C to 1 Sc (×2); O to 1 Sc; C to 1 Al and 1 Sc; O to 1 Al and 1 Sc", "Al(acac)*": "Al to 2 Al and 1 Sc; O to 1 Sc", "CH3CH(CH2)CH3*": "C to 1 Al and 1 Sc; C to 1 Sc; H to 1 Sc"}, "along_the_path": {"before": {"eV_against_the_top_on_the_structures_mesh": -0.88, "parting_Al1–C2_Å": 1.99, "bonded": "Al to 2 Al and 1 Sc; O to 1 Sc"}, "top": {"eV_against_the_top_on_the_structures_mesh": 0.0, "parting_Al1–C2_Å": 2.48, "bonded": "Al to 2 Al and 1 Sc; C to 1 Al; H to 1 Sc; O to 1 Sc"}, "after": {"eV_against_the_top_on_the_structures_mesh": -0.48, "parting_Al1–C2_Å": 4.64, "bonded": "Al to 2 Al and 1 Sc; C to 1 Al and 1 Sc; H to 1 Sc; O to 1 Sc"}}, "at_the_top": {"bonds_to_the_slab_Å": {"Al1–Al(s)": [2.54, 2.65], "Al1–Sc(s)": [2.92], "C2–Al(s)": [2.3], "H4–Sc(s)": [2.21], "O20–Sc(s)": [2.32]}, "own_bonds_Å": {"Al1–C2": 2.48, "C2–C5": 1.55, "C5–C7": 1.53, "C5–C11": 1.53, "C15–C19": 1.48, "Al1–O20": 1.87, "C19–O20": 1.32, "C19–C21": 1.4, "C21–C23": 1.39, "C23–C24": 1.49, "Al1–O28": 1.79, "C23–O28": 1.32}, "bader_charge_e": -0.92, "bader_charges_e": {"Al1": 1.04, "C2": -0.69, "C5": 0.08, "C7": 0.02, "C11": 0.0, "C15": 0.01, "C19": 0.63, "O20": -1.36, "C21": -0.03, "C23": 0.66, "C24": 0.03, "O28": -1.33}, "work_function_eV": {"clean": 4.43, "with_it": 3.55}, "d_band_centre_of_the_bonded_atoms_when_clean_eV": 1.96, "largest_move_of_a_slab_atom_Å": 0.18, "wavenumbers_cm-1": "108i 33 36 46 51 61 95 115 128 133 137 154 169 173 194 231 236 248 273 285 332 374 384 398 421 477 494 506 603 612 627 680 791 794 892 907 920 939 939 949 988 997 1007 1009 1031 1133 1145 1164 1171 1279 1285 1294 1310 1340 1342 1355 1362 1371 1389 1406 1415 1416 1430 1436 1448 1451 1457 1526 2675 2814 2829 2855 2906 2918 2925 2941 2983 2989 2989 2994 2997 3043 3051 3118", "structure_Å": "Al1 0.00 0.00 1.99; C2 -1.46 -2.01 2.11; H3 -0.57 -1.99 2.79; H4 -1.33 -3.09 1.84; C5 -2.71 -1.90 3.02; H6 -3.60 -2.04 2.38; C7 -2.71 -3.02 4.06; H8 -2.67 -4.01 3.57; H9 -3.62 -2.99 4.68; H10 -1.84 -2.94 4.73; C11 -2.85 -0.53 3.69; H12 -2.90 0.28 2.95; H13 -3.78 -0.49 4.28; H14 -2.02 -0.33 4.39; C15 -1.44 3.67 3.40; H16 -1.51 4.12 4.40; H17 -2.45 3.57 2.95; H18 -0.89 4.35 2.72; C19 -0.76 2.35 3.43; O20 -0.71 1.70 2.28; C21 -0.15 1.84 4.58; H22 -0.20 2.46 5.48; C23 0.52 0.62 4.67; C24 1.18 0.17 5.92; H25 2.25 -0.02 5.73; H26 0.75 -0.79 6.25; H27 1.09 0.91 6.73; O28 0.60 -0.23 3.67; Sc(s) -0.90 1.91 -0.02; Al(s) -1.59 -0.94 0.08; Al(s) 1.40 0.04 -0.12; Sc(s) -1.97 -3.74 -0.18"}}, "notes": ["Whatever has over nine atoms other than H is in a wider cell than the rest. Each energy is taken against its own cell's clean slab."], "run_times": ["a search for a fragment's poses with the learned potential PET-MAD (140 atoms): 1,977 s on 16 vCPUs (Intel Xeon).", "a search for a step's saddles with the learned potential PET-MAD (140 atoms): 4,445 s on 16 vCPUs (Intel Xeon).", "rev-vdW-DF2 search for a saddle and its ends in our DFT code, with the learned potential PET-MAD choosing the steps (140 atoms): 1,645 s on 16 vCPUs (Intel Xeon).", "rev-vdW-DF2 relaxation of a slab in our DFT code (112 atoms): 53 s on 16 vCPUs (AMD EPYC).", "rev-vdW-DF2 single point on a slab in our DFT code, with a search for lower electronic states, 3 runs (112 to 140 atoms): 47 to 449 s each on 16 vCPUs (AMD EPYC, Intel Xeon).", "r²SCAN+rVV10 single point on a slab in our DFT code, with a search for lower electronic states, 2 runs (112 to 140 atoms): 153 to 465 s each on 16 vCPUs (AMD EPYC, Intel Xeon).", "optB88-vdW single point on a slab in our DFT code, with a search for lower electronic states, 2 runs (112 to 140 atoms): 37 to 108 s each on 16 vCPUs (AMD EPYC, Intel Xeon).", "RPBE single point on a slab in our DFT code, with a search for lower electronic states, 2 runs (112 to 140 atoms): 37 to 82 s each on 16 vCPUs (AMD EPYC, Intel Xeon).", "searches for saddles and their ends with a learned potential, and not DFT (140 atoms): 48 s on one shared H100.", "rev-vdW-DF2 force constants of an adsorbate by finite differences in our DFT code, 5 runs (140 atoms): 720 to 1,558 s each on 16 vCPUs (AMD EPYC, Intel Xeon)."]}